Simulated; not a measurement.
{"formula": "C12H16Br2CuN4O2", "space_group": "P-1", "property": "Bader charges", "method": {"name": "r²SCAN+rVV10, with Bader's analysis of the density", "program": "our DFT code", "known_error": "In our tests on over 100 crystals, our DFT code's and VASP's mean charges of an element differed by 0.01 e in the median, and by about 0.3 e at most, in perchlorates, where our DFT code's match a calculation with all the electrons."}, "notes": ["Sites are numbered by element in the order of the structure's list, and are given only where an element's atoms differ by 0.05 e or more.", "A Bader charge is not an oxidation state: in a salt it's usually smaller, and in an alloy it also counts how the atoms share the space.", "Our own script averages the atoms' charges, and gives any maximum of the density on a bond between two like atoms of a non-metal or metalloid to those atoms.", "The remaining notes are on the crystal's structure and ground state.", "r²SCAN binds monovalent Cu in halides too weakly against divalent Cu and the metal, by 0.3 to 0.5 eV for each Cu atom in our tests against measurement. So it makes the real CuCl, CuBr and CuI unstable, and halides with less Cu too stable.", "Without a U, the gap in r²SCAN+rVV10 of a compound with moments on an open d shell can be several times too narrow.", "r²SCAN+rVV10 can choose the wrong magnetic order, or give one to a crystal that really has none."], "structure": {"cell": {"a": 3.852, "b": 7.888, "c": 12.355, "alpha": 86.91, "beta": 84.45, "gamma": 85.05}, "sites": [["N", "2i", 0.007, 0.1653, 0.8702], ["N", "2i", 0.0628, 0.6044, 0.3063], ["H", "2i", 0.0805, 0.575, 0.7946], ["H", "2i", 0.0846, 0.6297, 0.5132], ["H", "2i", 0.1235, 1.0178, 0.2293], ["H", "2i", 0.1368, 0.3685, 0.9542], ["H", "2i", 0.2102, 0.8802, 0.6139], ["H", "2i", 0.359, 0.1286, 0.45], ["H", "2i", 0.5088, 0.703, 0.6413], ["H", "2i", 0.5182, 0.615, 0.4501], ["Cu", "1a", 0, 0, 0], ["C", "2i", 0.0316, 0.4425, 0.7886], ["C", "2i", 0.0646, 0.3301, 0.8773], ["C", "2i", 0.0768, 0.8855, 0.2237], ["C", "2i", 0.116, 0.7672, 0.3117], ["C", "2i", 0.309, 0.7021, 0.4866], ["C", "2i", 0.4241, 0.7953, 0.5781], ["O", "2i", 0.2137, 0.8273, 0.4021], ["Br", "2i", 0.4391, 0.806, 0.9044]], "relaxed_in": "r²SCAN+rVV10", "starting_structure": "a measured one from the Crystallography Open Database"}, "values": {"mean_charges_e": {"N": -1.3, "H": 0.07, "Cu": 0.96, "C": 0.55, "O": -1.15, "Br": -0.58}, "charges_of_unlike_sites_e": {"H1": 0.11, "H2": 0.05, "H3": 0.14, "H4": 0.13, "H5": 0.02, "H6": 0.04, "H7": 0.04, "H8": 0.04, "C1": 0.56, "C2": 0.49, "C3": 0.59, "C4": 1.22, "C5": 0.43, "C6": -0.01}, "mean_basin_volumes_Å3": {"N": 13.9, "H": 6.0, "Cu": 11.6, "C": 9.0, "O": 13.9, "Br": 35.8}}, "ground_state": {"method": "r²SCAN+rVV10", "program": "our DFT code", "energy_above_hull_meV_per_atom": 252, "magnetic_order": "antiferromagnetic"}, "run_times": {"this_property": ["Our DFT code, r²SCAN+rVV10 single point with Bader charges (74 atoms, 60 k-points, spin-polarised): 1.8 min on 16 vCPUs (AMD EPYC)."]}}